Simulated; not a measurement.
{"formula": "Rb3Sb2I6Cl3", "space_group": "P-3m1", "property": "Bader charges", "method": {"name": "r²SCAN+rVV10, with Bader's analysis of the density", "program": "our DFT code", "known_error": "In our tests on over 100 crystals, our DFT code's and VASP's mean charges of an element differed by 0.01 e in the median, and by about 0.3 e at most, in perchlorates, where our DFT code's match a calculation with all the electrons."}, "notes": ["A Bader charge is not an oxidation state: in a salt it's usually smaller, and in an alloy it also counts how the atoms share the space.", "Our own script averages the atoms' charges, and gives any maximum of the density on a bond between two like atoms of a non-metal or metalloid to those atoms.", "The values leave out spin–orbit coupling.", "The remaining notes are on the crystal's structure and ground state.", "The gap of a halide in r²SCAN+rVV10 is typically 25 to 35% too narrow, by our tests.", "With spin–orbit coupling a gap in r²SCAN+rVV10 is usually too narrow, so it needn't be nearer the real one than the gap without."], "structure": {"cell": {"a": 8.098, "c": 9.818}, "sites": [["Rb", "1a", 0, 0, 0], ["Rb", "2d", "1/3", "2/3", 0.2792], ["Sb", "2d", "1/3", "2/3", 0.8332], ["I", "6i", 0.1634, 0.8366, 0.6736], ["Cl", "3e", 0.5, 0, 0]], "relaxed_in": "r²SCAN+rVV10", "starting_structure": "a calculated one, made by putting other elements into a structure from the Materials Project or the Crystallography Open Database and relaxing it with the learned potential PET-OMat"}, "values": {"mean_charges_e": {"Rb": 0.88, "Sb": 1.23, "I": -0.49, "Cl": -0.73}, "mean_basin_volumes_Å3": {"Rb": 33.0, "Sb": 21.4, "I": 51.3, "Cl": 35.4}}, "ground_state": {"method": "r²SCAN+rVV10", "program": "our DFT code", "energy_above_hull_meV_per_atom": 36, "magnetic_order": "none"}, "run_times": {"this_property": ["Our DFT code, r²SCAN+rVV10 single point with Bader charges (14 atoms, 100 k-points): 50 s on 4 vCPUs (Intel Xeon)."]}}